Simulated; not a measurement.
{"formula": "LiP5", "space_group": "Pna2_1", "property": "Raman spectrum", "method": {"name": "harmonic modes at Γ, from force constants, Born charges and Raman tensors by perturbation theory in r²SCAN, with Placzek's formula for a powder's areas at 532 nm and 300 K, off resonance", "program": "The DFT code, with our own scripts for the modes, their symmetries and their areas", "known_error": "In our tests on 40 insulators, half of 110 measured Raman lines were met within 1.4%, and nine in ten within 7%; the line of largest area was the one that is measured strongest in 8 of 10 crystals (whose spectra we took from memory), and no efficiency was set against a measured one."}, "notes": ["Strongest means of largest area. Widths aren't calculated, and a narrow line may stand taller.", "Only a few kinds of bond are examined in naming a mode's motion, so it may also stretch others.", "Polar modes are given at their transverse frequencies, with only the Raman area that is scattered within about 15 cm⁻¹ of those. Their longitudinal and oblique waves scatter at other frequencies, and are left out of the lines, the total and the shares.", "Stability away from Γ wasn't calculated.", "The remaining notes are on the crystal's structure and ground state.", "The gap in r²SCAN is typically 20 to 30% too narrow, by our tests."], "caution": "Some of these results are doubtful; see the notes after them.", "values": {"lines_allowed_by_symmetry": 69, "strongest_line_cm-1": 396, "strongest_line_percent_of_area": 22, "strongest_line_efficiency_1e-9_per_cm_per_sr": 3100, "total_efficiency_1e-9_per_cm_per_sr": 14000, "lines": [{"frequency_cm-1": 54, "symmetry": "A2", "area_percent_of_strongest": "<1", "kinetic_energy_and_motion": "P 60%, Li 40%"}, {"frequency_cm-1": 71, "symmetry": "A1", "area_percent_of_strongest": 18, "kinetic_energy_and_motion": "P 86%"}, {"frequency_cm-1": 75, "symmetry": "B1", "area_percent_of_strongest": "<1", "kinetic_energy_and_motion": "P 63%, Li 37%"}, {"frequency_cm-1": 85, "symmetry": "A1", "area_percent_of_strongest": 32, "kinetic_energy_and_motion": "Li 70%, P 30%"}, {"frequency_cm-1": 93, "symmetry": "B2", "area_percent_of_strongest": "<1", "kinetic_energy_and_motion": "P 87%"}, {"frequency_cm-1": 96, "symmetry": "A2", "area_percent_of_strongest": "<1", "kinetic_energy_and_motion": "P 67%, Li 33%"}, {"frequency_cm-1": 96, "symmetry": "B2", "area_percent_of_strongest": 1, "kinetic_energy_and_motion": "Li 56%, P 44%"}, {"frequency_cm-1": 110, "symmetry": "B2", "area_percent_of_strongest": 3, "kinetic_energy_and_motion": "P 85%, Li 15%"}, {"frequency_cm-1": 115, "symmetry": "A2", "area_percent_of_strongest": 1, "kinetic_energy_and_motion": "P 87%"}, {"frequency_cm-1": 119, "symmetry": "B1", "area_percent_of_strongest": 4, "kinetic_energy_and_motion": "P 67%, Li 33%"}, {"frequency_cm-1": 127, "symmetry": "B1", "area_percent_of_strongest": 15, "kinetic_energy_and_motion": "P 96%"}, {"frequency_cm-1": 127, "symmetry": "A1", "area_percent_of_strongest": 2, "kinetic_energy_and_motion": "P 82%, Li 18%"}, {"frequency_cm-1": 137, "symmetry": "B2", "area_percent_of_strongest": 2, "kinetic_energy_and_motion": "P 94%"}, {"frequency_cm-1": 140, "symmetry": "A2", "area_percent_of_strongest": 6, "kinetic_energy_and_motion": "P 94%"}, {"frequency_cm-1": 150, "symmetry": "B1", "area_percent_of_strongest": 8, "kinetic_energy_and_motion": "P 78%, Li 22%"}, {"frequency_cm-1": 164, "symmetry": "B1", "area_percent_of_strongest": 3, "kinetic_energy_and_motion": "P 80%, Li 20%"}, {"frequency_cm-1": 166, "symmetry": "A2", "area_percent_of_strongest": "<1", "kinetic_energy_and_motion": "P 98%"}, {"frequency_cm-1": 172, "symmetry": "A1", "area_percent_of_strongest": 3, "kinetic_energy_and_motion": "P 81%, Li 19%"}, {"frequency_cm-1": 177, "symmetry": "B2", "area_percent_of_strongest": "<1", "kinetic_energy_and_motion": "P 82%, Li 18%"}, {"frequency_cm-1": 187, "symmetry": "A1", "area_percent_of_strongest": 6, "kinetic_energy_and_motion": "P 80%, Li 20%"}, {"frequency_cm-1": 191, "symmetry": "B2", "area_percent_of_strongest": 1, "kinetic_energy_and_motion": "P 88%"}, {"frequency_cm-1": 192, "symmetry": "A2", "area_percent_of_strongest": "<1", "kinetic_energy_and_motion": "P 82%, Li 18%"}, {"frequency_cm-1": 196, "symmetry": "A1", "area_percent_of_strongest": 9, "kinetic_energy_and_motion": "P 98%"}, {"frequency_cm-1": 199, "symmetry": "A2", "area_percent_of_strongest": "<1", "kinetic_energy_and_motion": "P 84%, Li 16%"}, {"frequency_cm-1": 199, "symmetry": "A1", "area_percent_of_strongest": 30, "kinetic_energy_and_motion": "P 96%"}, {"frequency_cm-1": 204, "symmetry": "B1", "area_percent_of_strongest": "<1", "kinetic_energy_and_motion": "P 88%"}, {"frequency_cm-1": 207, "symmetry": "A2", "area_percent_of_strongest": 1, "kinetic_energy_and_motion": "P 81%, Li 19%"}, {"frequency_cm-1": 223, "symmetry": "A2", "area_percent_of_strongest": "<1", "kinetic_energy_and_motion": "P 67%, Li 33%"}, {"frequency_cm-1": 227, "symmetry": "B1", "area_percent_of_strongest": "<1", "kinetic_energy_and_motion": "P 91%"}, {"frequency_cm-1": 233, "symmetry": "B1", "area_percent_of_strongest": 2, "kinetic_energy_and_motion": "P 96%"}, {"frequency_cm-1": 237, "symmetry": "B2", "area_percent_of_strongest": 12, "kinetic_energy_and_motion": "P 99%"}, {"frequency_cm-1": 252, "symmetry": "A1", "area_percent_of_strongest": 2, "kinetic_energy_and_motion": "P 75%, Li 25%"}, {"frequency_cm-1": 259, "symmetry": "B2", "area_percent_of_strongest": "<1", "kinetic_energy_and_motion": "P 94%"}, {"frequency_cm-1": 281, "symmetry": "B2", "area_percent_of_strongest": "<1", "kinetic_energy_and_motion": "Li 76%, P 24%"}, {"frequency_cm-1": 282, "symmetry": "B1", "area_percent_of_strongest": 3, "kinetic_energy_and_motion": "Li 65%, P 35%"}, {"frequency_cm-1": 292, "symmetry": "A1", "area_percent_of_strongest": 6, "kinetic_energy_and_motion": "P 65%, Li 35%"}, {"frequency_cm-1": 297, "symmetry": "A2", "area_percent_of_strongest": 1, "kinetic_energy_and_motion": "P 71%, Li 29%"}, {"frequency_cm-1": 353, "symmetry": "A2", "area_percent_of_strongest": "<1", "kinetic_energy_and_motion": "Li 76%, P 24%"}, {"frequency_cm-1": 353, "symmetry": "B2", "area_percent_of_strongest": "<1", "kinetic_energy_and_motion": "Li 76%, P 24%"}, {"frequency_cm-1": 357, "symmetry": "A1", "area_percent_of_strongest": 4, "kinetic_energy_and_motion": "Li 79%, P 21%"}, {"frequency_cm-1": 361, "symmetry": "B1", "area_percent_of_strongest": 1, "kinetic_energy_and_motion": "Li 73%, P 27%"}, {"frequency_cm-1": 395, "symmetry": "A2", "area_percent_of_strongest": "<1", "kinetic_energy_and_motion": "P 91%; stretches P–P"}, {"frequency_cm-1": 396, "symmetry": "A1", "area_percent_of_strongest": 100, "kinetic_energy_and_motion": "P 94%; stretches P–P"}, {"frequency_cm-1": 396, "symmetry": "B2", "area_percent_of_strongest": 5, "kinetic_energy_and_motion": "P 100%; stretches P–P"}, {"frequency_cm-1": 397, "symmetry": "B1", "area_percent_of_strongest": 10, "kinetic_energy_and_motion": "P 100%; stretches P–P"}, {"frequency_cm-1": 401, "symmetry": "B1", "area_percent_of_strongest": "<1", "kinetic_energy_and_motion": "P 90%; stretches P–P"}, {"frequency_cm-1": 411, "symmetry": "A2", "area_percent_of_strongest": "<1", "kinetic_energy_and_motion": "P 100%; stretches P–P"}, {"frequency_cm-1": 411, "symmetry": "A1", "area_percent_of_strongest": "<1", "kinetic_energy_and_motion": "P 99%; stretches P–P"}, {"frequency_cm-1": 414, "symmetry": "B2", "area_percent_of_strongest": "<1", "kinetic_energy_and_motion": "P 100%; stretches P–P"}, {"frequency_cm-1": 424, "symmetry": "A2", "area_percent_of_strongest": "<1", "kinetic_energy_and_motion": "P 100%; stretches P–P"}, {"frequency_cm-1": 425, "symmetry": "B1", "area_percent_of_strongest": "<1", "kinetic_energy_and_motion": "P 100%; stretches P–P"}, {"frequency_cm-1": 428, "symmetry": "A1", "area_percent_of_strongest": "<1", "kinetic_energy_and_motion": "P 100%; stretches P–P"}, {"frequency_cm-1": 429, "symmetry": "B1", "area_percent_of_strongest": "<1", "kinetic_energy_and_motion": "P 100%; stretches P–P"}, {"frequency_cm-1": 432, "symmetry": "B2", "area_percent_of_strongest": 1, "kinetic_energy_and_motion": "P 94%; stretches P–P"}, {"frequency_cm-1": 434, "symmetry": "B2", "area_percent_of_strongest": "<1", "kinetic_energy_and_motion": "P 97%; stretches P–P"}, {"frequency_cm-1": 435, "symmetry": "A1", "area_percent_of_strongest": 20, "kinetic_energy_and_motion": "P 99%; stretches P–P"}, {"frequency_cm-1": 436, "symmetry": "A2", "area_percent_of_strongest": "<1", "kinetic_energy_and_motion": "P 99%; stretches P–P"}, {"frequency_cm-1": 440, "symmetry": "B2", "area_percent_of_strongest": "<1", "kinetic_energy_and_motion": "P 93%; stretches P–P"}, {"frequency_cm-1": 446, "symmetry": "A1", "area_percent_of_strongest": 34, "kinetic_energy_and_motion": "P 100%; stretches P–P"}, {"frequency_cm-1": 453, "symmetry": "A1", "area_percent_of_strongest": 36, "kinetic_energy_and_motion": "P 100%; stretches P–P"}, {"frequency_cm-1": 455, "symmetry": "A2", "area_percent_of_strongest": 17, "kinetic_energy_and_motion": "P 100%; stretches P–P"}, {"frequency_cm-1": 459, "symmetry": "B1", "area_percent_of_strongest": "<1", "kinetic_energy_and_motion": "P 96%; stretches P–P"}, {"frequency_cm-1": 463, "symmetry": "B2", "area_percent_of_strongest": 5, "kinetic_energy_and_motion": "P 100%; stretches P–P"}, {"frequency_cm-1": 464, "symmetry": "B1", "area_percent_of_strongest": 5, "kinetic_energy_and_motion": "P 100%; stretches P–P"}, {"frequency_cm-1": 472, "symmetry": "A2", "area_percent_of_strongest": "<1", "kinetic_energy_and_motion": "P 96%; stretches P–P"}, {"frequency_cm-1": 483, "symmetry": "B1", "area_percent_of_strongest": "<1", "kinetic_energy_and_motion": "P 100%; stretches P–P"}, {"frequency_cm-1": 486, "symmetry": "B2", "area_percent_of_strongest": "<1", "kinetic_energy_and_motion": "P 99%; stretches P–P"}, {"frequency_cm-1": 490, "symmetry": "A2", "area_percent_of_strongest": 11, "kinetic_energy_and_motion": "P 100%; stretches P–P"}, {"frequency_cm-1": 495, "symmetry": "A1", "area_percent_of_strongest": 17, "kinetic_energy_and_motion": "P 99%; stretches P–P"}], "optical_modes_by_where_symmetry_allows_them": {"Raman": "18A2", "Raman and infrared": "17A1 + 17B1 + 17B2"}, "mean_electronic_permittivity": 9.45}, "structure": {"cell": {"a": 10.52, "b": 6.689, "c": 6.588}, "sites": [["Li", "4a", 0.0781, 0.0373, 0], ["P", "4a", 0.0854, 0.5836, 0.3738], ["P", "4a", 0.0927, 0.5953, 0.858], ["P", "4a", 0.1304, 0.1105, 0.6306], ["P", "4a", 0.1915, 0.4459, 0.1154], ["P", "4a", 0.1919, 0.4214, 0.6154]], "relaxed_in": "r²SCAN", "starting_structure": "a measured one from the Crystallography Open Database"}, "ground_state": {"method": "r²SCAN", "program": "dft", "energy_above_hull_meV_per_atom": 13, "magnetic_order": "none"}, "notes_on_the_results": {"notes": ["In the vibration at 396 cm⁻¹, with the largest move of an atom taken as 0.1 Å, the first-order changes of length include −0.03 to +0.12 Å for P–P (2.18 to 2.23 Å long, and changing most at 2.23) and −0.18 to +0.06 Å for Li–P (2.54 to 2.65 Å long, and changing most at 2.55).", "For the three strongest lines, the sites with at least 15% of the kinetic energy are: P3 (27%), P1 (24%), P2 (23%) and P5 (19%) in the A1 line at 396 cm⁻¹; P2 (35%), P1 (32%) and P5 (20%) in the A1 line at 453 cm⁻¹; P2 (33%) and P1 (31%) in the A1 line at 446 cm⁻¹. An element's sites are numbered in the structure's order.", "With a least direct gap of only 1.51 eV in r²SCAN, the Raman strengths are rough, and in our test a gap of 1.2 eV gave ZnO the wrong strongest line. They grow fast as a gap narrows, so any error in the gap shows in them, and a laser of 2.33 eV that is near the real gap, or above it, gives other strengths, by resonance."]}, "run_times": {"this_property": ["r²SCAN DFPT Γ-point phonons, permittivity and Born charges with their ground state (24 atoms, 36 k-points, further k-points of its own for the field's response): 2.0 min on 16 vCPUs (AMD EPYC).", "r²SCAN DFPT Raman tensors and χ⁽²⁾ with their ground state (24 atoms, 48 k-points, 144-point k-mesh for the density and further k-points of its own for the field's response): 7.0 min on 16 vCPUs (Intel Xeon).", "Together these used 2.4 vCPU-hours."]}}